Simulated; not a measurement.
{"formula": "Na2MnGeO4", "space_group": "Pc", "property": "band gap and magnetic moments under pressure", "method": {"name": "r²SCAN+U (U = 1.7 eV on Mn), from cells of slightly less and more volume with the shape and atoms relaxed, at 0 K", "program": "dft", "known_error": "In our tests of r²SCAN on nine mostly stiff crystals without moments, the gap's dE/d ln V was on average 1.0 eV from the measured one and its dE/dP 7 meV per GPa, though a soft crystal's error per GPa can be many times that, and those tests say nothing of a magnet's slopes."}, "notes": ["The remaining notes are on the crystal's structure and ground state.", "In our tests on oxides of divalent Mn or Ni, the gap in r²SCAN with a U was mostly too narrow, by up to 1.8 eV.", "r²SCAN+U can choose the wrong magnetic order, or give one to a crystal that really has none."], "caution": "Some of these results are doubtful; see the notes after them.", "values": {"gap_slope_with_pressure_meV_per_GPa": 5.5, "gap_slope_with_log_volume_eV": -0.4, "least_direct_gap_slope_with_log_volume_eV": -0.4, "log_moment_slope_with_log_volume": 0.02, "hydrostatic_bulk_modulus_GPa": 72.7}, "structure": {"cell": {"a": 5.41, "b": 5.768, "c": 8.92, "beta": 127.16}, "sites": [["Na", "2a", 0, 0.1676, 0], ["Na", "2a", 0.2529, 0.3226, 0.7555], ["Mn", "2a", 0.7383, 0.32, 0.2478], ["Ge", "2a", 0.4872, 0.1813, 0.5021], ["O", "2a", 0.1435, 0.1995, 0.4823], ["O", "2a", 0.4131, 0.3004, 0.2967], ["O", "2a", 0.5941, 0.1125, 0.0217], ["O", "2a", 0.7799, 0.336, 0.7054]], "relaxed_in": "r²SCAN+U (U = 1.7 eV on Mn)", "starting_structure": "a calculated one from the Open Quantum Materials Database"}, "ground_state": {"method": "r²SCAN+U", "program": "dft", "energy_above_hull_meV_per_atom": 0, "band_gap_eV": 2.4, "magnetic_order": "antiferromagnetic"}, "notes_on_the_results": {"notes": ["With 2% less and more volume (steps of 0.02 in ln V), and the shape and atoms relaxed, in the same magnetic order, the pressure changes by +1.51 and −1.39 GPa, which is a bulk modulus of 72.7 GPa. Each 1% of volume changes a by 0.45%, b by 0.34% and c by 0.29%, and the angles too.", "The r²SCAN+U gap changes by +8 meV when squeezed and by −8 meV when stretched, so dE/d ln V is −0.40 eV and dE/dP is 5.5 meV per GPa.", "The gap stays direct, so the least direct gap has nearly the same slope.", "The integral of the spin density's size, which is 0.62 μB per atom, changes by −0.05% when squeezed and by +0.05% when stretched, so d ln m/d ln V is 0.02.", "A slope of under 1 eV in the volume is within the method's error, so even its sign is unsure."]}, "run_times": {"this_property": ["r²SCAN+U relaxation in a fixed cell, 9 runs (32 atoms, 96 k-points, spin-polarised): from 91 s (2 steps) to 3.2 min (4 steps) on 16 vCPUs, summing to 21 min.", "r²SCAN+U single point with band energies, 3 runs (32 atoms, 96 k-points, spin-polarised): from 48 s (bands at 30 k-points) to 56 s (bands at 32 k-points) on 16 vCPUs (AMD EPYC), summing to 2.6 min.", "Together these used 6.3 vCPU-hours."]}}